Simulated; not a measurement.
{"material": "amorphous La₆₃Al₁₉Hf₉Y₉ oxynitride with 32% N", "family": "amorphous high-κ oxides", "design": {"base": "La", "second": "Al", "second_percent": 19, "third": "Y", "third_percent": 9, "fourth": "Hf", "fourth_percent": 9, "nitrogen": 32}, "nominal_atomic_percent": {"Al": 8.15, "Hf": 3.86, "La": 27.02, "N": 18.28, "O": 38.84, "Y": 3.86}, "method": "One cell of this glass, which learned potentials quenched from the melt and DFT then relaxed. One cell's values scatter about the glass's. Springs kept the hot anions from pairing. So fast a quench leaves more disorder than a real glass has, and the composition may really crystallise or unmix. VASP then calculated the cells in r²SCAN+rVV10 at one k-point, without spin. A learned potential proposes how the ions follow a strain or a field, and directions in which it slides are pinned. That can leave one cell's modulus a fifth too high. The moduli are Voigt's averages, an upper bound. Neighbours are counted within 1.32 times the cation's usual distance to its three nearest anions, and their means are over the cations. The mean bond length averages each kind of bond's median. The formation energy is from the elements' crystals and molecules, with no correction. The electrons' responses are plain r²SCAN's. The spectrum is of independent electrons on a finer mesh, with the empty bands raised by HSE06's shift. Tauc's line is fitted where α is 30,000 to 200,000 per cm, and no gap is given where it ends well below the cells' lowest transitions. The index is at 633 nm, from ε∞ in a finite field, with that spectrum's dispersion.", "check_against_measurements": {"summary": "Against measurements on dense films and bulk glasses of oxides and oxynitrides, this method's mean error, and its root-mean-square error in a change, were: density 1% low and 5% (45 cases); Young's modulus 18% low and 21% (29 cases); index 1% high and 3% (34 cases); dielectric constant κ 3% low and 37% (76 cases); Tauc gap 13% low and 23% (31 cases, and 1 with no value). Over amorphous materials of all sorts, they were 1% high and 2% for 50 bond lengths, and 1% high and 13% for 53 coordination numbers. No formation energy or thermal conductivity was compared.", "properties": {"density": {"bar": "met", "least_change_taken_as_resolved": "12%"}, "Young's modulus": {"bar": "missed, with an error in a change of 21% (23% among films), against a bar of 11% and 64% for predicting no change", "least_change_taken_as_resolved": "26%"}, "refractive index": {"bar": "missed, with an error in a change of 4.1% among films, against a bar of 3.5% and 19% for predicting no change", "least_change_taken_as_resolved": "7%"}, "dielectric constant κ": {"bar": "missed, with an error in a change of 37% (45% among films), against a bar of 15% and 90% for predicting no change", "least_change_taken_as_resolved": "57%"}, "Tauc gap": {"bar": "missed, with an error in a change of 23%, against a bar of 9% and 39% for predicting no change", "least_change_taken_as_resolved": "26%"}, "mean bond length": {"bar": "missed, with an error in a change of 2.7% among films, against a bar of 2% and 22% for predicting no change", "least_change_taken_as_resolved": "4%"}, "mean coordination number": {"bar": "missed, with an error in a change of 13% (15% among films), against a bar of 10% and 69% for predicting no change", "least_change_taken_as_resolved": "17%"}}}, "known_limit": "In the comparison with measurements, five of nine films with much La or Zr had a calculated κ of 1.6 to 1.8 times the measured one, though two of LaLuO₃ had a third too little. So a rise in κ that comes from adding either may not be real.", "atoms_in_the_cell": {"Al": 8, "Hf": 4, "La": 26, "N": 18, "O": 38, "Y": 4}, "density_g_per_cm3": 6.185, "youngs_modulus_gpa": 76.401, "mean_coordination": 5.69, "mean_bond_length_angstrom": 2.358, "formation_energy_ev_per_atom": -2.892, "static_dielectric_constant": 26.931, "refractive_index": 2.266, "tauc_gap_ev": 3.357, "bulk_modulus_gpa": 82.829, "shear_modulus_gpa": 28.375, "electronic_dielectric_constant": 4.859, "hse06_gap_between_levels_at_gamma_ev": 3.31, "failures": [], "structure_from_the_learned_potential": {"cubic_cell_side_angstrom": 11.595, "positions_angstrom": {"Al": [[9.206, 11.413, 8.896], [3.235, 6.291, 3.447], [10.307, 10.557, 2.331], [0.634, 6.083, 6.77], [5.761, 4.361, 11.247], [0.328, 8.027, 0.698], [9.021, 0.298, 0.503], [0.432, 9.619, 7.566]], "Hf": [[6.008, 2.118, 1.228], [3.316, 1.592, 10.871], [2.702, 0.353, 8.136], [2.989, 8.785, 2.07]], "La": [[1.357, 3.77, 4.854], [6.537, 1.037, 9.771], [6.076, 6.849, 9.283], [8.786, 8.49, 0.464], [11.062, 5.793, 9.875], [5.213, 1.497, 5.576], [8.684, 10.925, 5.889], [10.385, 5.782, 2.575], [9.384, 2.002, 3.562], [7.216, 7.595, 4.982], [9.205, 8.159, 8.169], [3.058, 0.908, 2.463], [0.2, 2.427, 0.811], [2.569, 5.182, 0.499], [2.603, 7.782, 8.895], [5.572, 9.846, 7.779], [9.473, 4.761, 5.96], [0.438, 10.62, 10.779], [3.249, 9.302, 5.401], [2.713, 3.869, 8.324], [7.015, 3.908, 7.923], [11.139, 2.382, 8.244], [5.89, 6.774, 1.67], [11.337, 8.304, 4.602], [6.107, 10.449, 2.676], [0.542, 0.615, 5.314]], "N": [[7.848, 1.702, 0.535], [10.522, 10.676, 7.864], [1.78, 1.87, 9.575], [4.14, 7.906, 7.076], [3.558, 10.37, 3.261], [10.583, 2.472, 5.65], [1.913, 8.955, 0.333], [5.085, 2.718, 10.914], [0.354, 7.712, 7.611], [1.791, 10.181, 8.719], [11.364, 5.874, 5.112], [10.79, 0.324, 1.109], [10.901, 8.773, 2.13], [1.977, 1.891, 6.764], [5.008, 6.376, 4.013], [10.167, 3.575, 2.064], [6.338, 4.18, 1.487], [4.273, 0.219, 9.5]], "O": [[4.848, 9.003, 1.222], [7.215, 8.358, 2.661], [2.581, 2.809, 0.838], [2.349, 0.105, 0.306], [2.226, 7.779, 3.787], [9.182, 5.782, 8.1], [7.699, 10.821, 8.142], [9.095, 10.949, 10.596], [0.445, 6.251, 0.757], [4.905, 4.88, 8.228], [4.625, 3.63, 5.272], [6.092, 1.888, 7.665], [8.371, 5.648, 3.974], [6.587, 10.32, 5.129], [1.888, 5.581, 9.829], [4.84, 5.847, 11.162], [2.259, 4.889, 3.103], [5.393, 1.477, 3.085], [1.161, 1.796, 3.412], [0.969, 9.889, 5.84], [9.265, 8.7, 5.657], [8.53, 10.676, 1.762], [7.863, 7.967, 10.087], [2.32, 5.439, 6.496], [7.058, 8.039, 7.355], [6.829, 5.332, 6.129], [10.913, 8.321, 10.811], [7.187, 4.593, 10.211], [8.936, 6.139, 0.779], [10.585, 3.654, 10.609], [5.081, 0.257, 0.658], [0.156, 4.609, 7.774], [9.0, 1.58, 8.788], [3.522, 6.822, 1.772], [3.96, 11.235, 6.628], [7.512, 2.59, 4.826], [10.238, 11.143, 4.019], [4.734, 8.726, 9.735]], "Y": [[4.537, 5.806, 6.219], [3.963, 10.183, 11.122], [6.408, 4.309, 4.003], [8.661, 3.962, 0.282]]}}, "structure_relaxed_by_dft": {"cubic_cell_side_angstrom": 11.562, "positions_angstrom": {"Al": [[9.207, 11.388, 8.893], [3.244, 6.271, 3.43], [10.29, 10.55, 2.32], [0.624, 6.084, 6.757], [5.726, 4.343, 11.164], [0.312, 8.005, 0.671], [8.952, 0.333, 0.534], [0.52, 9.567, 7.634]], "Hf": [[5.949, 2.135, 1.231], [3.304, 1.564, 10.837], [2.72, 0.293, 8.118], [2.964, 8.748, 2.039]], "La": [[1.39, 3.763, 4.846], [6.531, 0.995, 9.787], [6.178, 6.773, 9.206], [8.744, 8.512, 0.483], [11.031, 5.807, 9.832], [4.993, 1.474, 5.568], [8.576, 11.03, 5.831], [10.314, 5.807, 2.599], [9.402, 2.015, 3.588], [7.197, 7.598, 4.969], [9.206, 8.241, 8.147], [2.997, 0.917, 2.438], [0.18, 2.444, 0.8], [2.578, 5.176, 0.485], [2.687, 7.673, 8.882], [5.586, 9.805, 7.756], [9.457, 4.773, 5.996], [0.409, 10.61, 10.707], [3.257, 9.204, 5.373], [2.726, 3.817, 8.274], [6.963, 3.763, 7.847], [11.091, 2.352, 8.249], [5.91, 6.746, 1.636], [11.282, 8.346, 4.608], [6.046, 10.438, 2.645], [0.572, 0.597, 5.312]], "N": [[7.783, 1.727, 0.529], [10.696, 10.741, 8.076], [1.772, 1.783, 9.498], [4.177, 7.876, 7.062], [3.483, 10.356, 3.251], [10.569, 2.413, 5.707], [1.909, 8.887, 0.295], [5.063, 2.698, 10.842], [0.371, 7.684, 7.645], [1.914, 10.063, 8.779], [11.294, 5.912, 5.107], [10.73, 0.355, 1.086], [10.874, 8.775, 2.093], [2.179, 1.878, 6.637], [5.006, 6.42, 4.023], [10.118, 3.595, 2.086], [6.295, 4.186, 1.46], [4.278, 0.199, 9.449]], "O": [[4.821, 8.997, 1.202], [7.194, 8.364, 2.645], [2.573, 2.801, 0.806], [2.299, 0.093, 0.292], [2.189, 7.73, 3.75], [9.167, 5.835, 8.09], [7.819, 10.672, 8.05], [8.914, 10.965, 10.587], [0.418, 6.228, 0.746], [4.881, 4.794, 8.199], [4.562, 3.659, 5.252], [6.091, 1.718, 7.574], [8.322, 5.652, 3.982], [6.542, 10.324, 5.092], [1.872, 5.511, 9.799], [4.814, 5.831, 11.087], [2.304, 4.845, 3.101], [5.335, 1.496, 3.08], [1.09, 1.804, 3.39], [0.989, 9.871, 5.902], [9.241, 8.799, 5.679], [8.49, 10.705, 1.819], [7.86, 7.987, 10.072], [2.316, 5.472, 6.503], [7.065, 7.987, 7.323], [6.807, 5.28, 6.145], [10.852, 8.301, 10.762], [7.164, 4.541, 10.139], [8.818, 6.154, 0.812], [10.534, 3.646, 10.573], [4.994, 0.302, 0.63], [0.136, 4.588, 7.714], [8.928, 1.574, 8.744], [3.538, 6.791, 1.764], [3.929, 11.111, 6.599], [7.51, 2.584, 4.817], [10.28, 11.096, 4.016], [4.801, 8.678, 9.702]], "Y": [[4.546, 5.787, 6.209], [3.897, 10.108, 11.031], [6.382, 4.275, 4.011], [8.613, 3.97, 0.286]]}}, "run_times": ["melt and quench on the learned potential PET-MAD-S 1.6, 6 runs (98 to 100 atoms): 4,532 to 5,282 s each on 4 vCPUs (Intel Xeon).", "r²SCAN+rVV10 relaxation in VASP, 6 runs (98 to 100 atoms): 816 to 1,922 s each on 16 vCPUs (AMD EPYC).", "r²SCAN response to a field in VASP, 4 runs (98 to 100 atoms): 2,264 to 3,148 s each on 16 vCPUs (AMD EPYC, Intel Xeon).", "r²SCAN+rVV10 force constants in VASP, 4 runs (98 to 100 atoms): 955 to 1,186 s each on 16 vCPUs (AMD EPYC, Intel Xeon).", "r²SCAN+rVV10 elastic constants in VASP, 6 runs (98 to 100 atoms): 1,388 to 4,573 s each on 16 vCPUs (AMD EPYC, Intel Xeon).", "HSE06 levels in VASP, 4 runs (98 to 100 atoms): 335 to 516 s each on 16 vCPUs (AMD EPYC, Intel Xeon).", "r²SCAN optical spectrum in VASP, 4 runs (98 to 100 atoms): 1,047 to 1,816 s each on 16 vCPUs (AMD EPYC, Intel Xeon)."]}